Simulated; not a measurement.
{"guest": "H", "face": "IrAl(110)", "about": "H on the face and between the atoms under it. That bears on whether it gathers at the face of a growing film of IrAl, or is buried in it. The face was cut from the crystal with a = 3.01 Å, with Al and Ir outermost.", "coverage": "5 H atoms in the cell, or 9.8 on each nm². One goes under the face while the others stay on their sites.", "method": "Plane-wave PAW DFT in VASP 6.6.1, with its usual datasets at 450 eV. rev-vdW-DF2 made the structures, from the proposals of the learned potential PET-MAD. RPBE, BEEF-vdW and r²SCAN+rVV10 are single points on those, with all lengths scaled to each one's own lattice. The face is an ideal one, in a small cell with no other defect, and energies are electronic unless they say otherwise. The slab is Al24Ir24, 10.8 Å thick with its lowest 16 atoms held, in a cell of 0.51 nm² by 24.1 Å. Its k-mesh is 3×3 for structures and 5×5 for energies, which are extrapolated from a Gaussian smearing of 0.2 eV, and have a dipole correction. The slab's runs have no spin, and each state was tested for a magnet from one start in rev-vdW-DF2. Against rev-vdW-DF2's, lengths are +0.8% in RPBE, +0.5% in BEEF-vdW, -0.5% in r²SCAN+rVV10. A depth is measured from the surface that a ball of radius 4 Å traces as it rolls over the film's nuclei. An atom is on the face where that is negative, shallow down to 2.15 Å, and deep from there to 4.3 Å.", "search": "PET-MAD relaxed 64 layers on the lone atom's sites, and DFT 3 of them. The layer is the lowest whose atoms all stay apart and on the face. The atom that goes under is PET-MAD's most weakly bound, among those whose removal moves no other by over 0.9 Å, if there are any. PET-MAD relaxed 294 starts of that atom, on the face and under it, and found 12 minima that leave the other atoms on their sites. DFT relaxed the lowest few of each zone, and also started in up to three shallow holes where PET-MAD has no minimum. A zone's state is the lowest that ended there. Any structure in which whole planes of the film had slid was set aside, even if lower, since these values are for the unfaulted film. PET-MAD then tried 96 bands between near minima, and 48 pushes of the atom. A top is the highest saddle that DFT converged on the lowest route that was found between two states, and was followed down on both sides. A route may begin at any site on the face whose depth is less than −0.8 Å, since moves along the face are taken to be easier. A lower state or route may exist, and a hop this near the face needn't have the bulk's barrier.", "known_errors": ["Our check against measurements, mostly quoted ones, had only lone atoms in pure metals, with no halogen and only two on a lattice site. It added the interstitials' zero-point energies. For the deepest H's energy against the enthalpy of solution in the bulk, in 14 cases (H), rev-vdW-DF2 was off by a mean 0.11 eV (24% of their mean size), and by 21% in the changes between them, which met our mark. The first figure is 42% in RPBE, 52% in BEEF-vdW and 23% in r²SCAN+rVV10. For the face's state against the deepest, beside the enthalpy of segregation, in 15 cases (C, S, Si and H), rev-vdW-DF2 was off by a mean 0.29 eV (23% of their mean size), and by 56% in the changes between them, which missed our mark. The first figure is 25% in RPBE, 25% in BEEF-vdW and 30% in r²SCAN+rVV10. Those on a lattice site were off by 0.70 eV (50%) and 0.75 eV (79%), against measurements that we had marked beforehand as weak.", "For the barriers against measured ones, most of which are of diffusion in the bulk and were set beside the inner hop's, in 15 cases (C, H, N and O), rev-vdW-DF2 was off by a mean 0.24 eV (18% of their mean size), and by 34% in the changes between them, which missed our mark. The first figure is 17% in RPBE, 19% in BEEF-vdW and 19% in r²SCAN+rVV10.", "In random samples, the differences between a case's states and tops moved by a mean 0.01 eV (1% of their mean size) and at most 0.10 eV, in 174 cases, with two more k-points each way in rev-vdW-DF2. Lone atoms' formation energies then moved by a mean 0.01 eV (1% of their mean size) and at most 0.14 eV, in 171 cases. The Bader charges' grid wasn't tested.", "Our DFT code, a second code with its own datasets, differed on the energies between states and tops by a mean 0.02 eV (1% of their mean size) and at most 0.14 eV, in 122 cases, and in r²SCAN+rVV10 by a mean 0.02 eV (1% of their mean size) and at most 0.15 eV, in 122 cases. It didn't repeat the formation energies.", "On lattice sites, a larger slab moved those differences in rev-vdW-DF2 by a mean 0.11 eV (13% of their mean size) and at most 0.53 eV, in 18 cases, and the formation energies by a mean 0.09 eV (5% of their mean size) and at most 0.59 eV, in 20 cases.", "Between the atoms, a larger slab moved those differences in rev-vdW-DF2 by a mean 0.08 eV (4% of their mean size) and at most 0.37 eV, in 9 cases, and the formation energies by a mean 0.05 eV (4% of their mean size) and at most 0.20 eV, in 9 cases.", "With three times the starts, on the same potential, 1 of 119 states and 1 of 15 tops were new or over 0.05 eV lower."], "states": {"on the face": {"mean_formation_energy_eV": {"from": "½ H2, in the gas", "rev-vdW-DF2": -0.58, "RPBE": -0.47, "BEEF-vdW": -0.41, "r²SCAN+rVV10": -0.7, "range": "0.29 eV, 54% of their mean size", "signs": "agree"}, "in_rev-vdW-DF2": {"depth_Å": -1.53, "height_over_the_clean_face's_outermost_atoms_Å": 1.16, "nearest_neighbours_Å": {"Ir": [1.64], "H": [2.01]}, "nearest_other_guest_Å": 2.01, "bader_charge_e": -0.19, "largest_move_of_a_film_atom_Å": 0.12, "strain_energy_of_the_film_without_its_guests_on_the_structures_mesh_eV": 0.26, "wavenumbers_cm-1": "498 655 1962", "it_and_its_neighbours_Å": "H 0.00 0.00 1.16; Ir 0.58 0.82 -0.14; H 1.16 1.64 1.17; H 3.22 -0.65 1.40; H -1.69 2.82 1.40; H -1.54 -2.17 1.33"}}, "shallow": {"energy_over_that_on_the_face_eV": {"rev-vdW-DF2": 1.23, "RPBE": 1.26, "BEEF-vdW": 1.29, "r²SCAN+rVV10": 1.37, "range": "0.14 eV, 11% of their mean size", "signs": "agree"}, "in_rev-vdW-DF2": {"depth_Å": 0.3, "height_over_the_clean_face's_outermost_atoms_Å": -0.62, "nearest_neighbours_Å": {"Ir": [1.75, 1.79], "Al": [1.91, 1.91]}, "nearest_other_guest_Å": 2.8, "bader_charge_e": -0.4, "largest_move_of_a_film_atom_Å": 0.25, "strain_energy_of_the_film_without_its_guests_on_the_structures_mesh_eV": 0.44, "wavenumbers_cm-1": "973 1062 1270", "it_and_its_neighbours_Å": "H 0.00 0.00 -0.62; Ir 0.98 1.38 -0.17; Ir -0.22 -0.31 -2.37; Al 1.11 -1.37 0.14; Al -1.66 0.59 0.14; H 3.61 -0.08 1.43; H -1.14 -1.61 1.37; H 1.20 1.69 1.41; H -1.27 3.37 1.43"}}, "deep": {"energy_over_that_on_the_face_eV": {"rev-vdW-DF2": 1.73, "RPBE": 1.73, "BEEF-vdW": 1.76, "r²SCAN+rVV10": 1.93, "range": "0.20 eV, 11% of their mean size", "signs": "agree"}, "in_rev-vdW-DF2": {"depth_Å": 2.64, "height_over_the_clean_face's_outermost_atoms_Å": -2.98, "nearest_neighbours_Å": {"Ir": [1.69, 1.7], "Al": [1.93, 1.93]}, "nearest_other_guest_Å": 4.37, "bader_charge_e": -0.35, "largest_move_of_a_film_atom_Å": 0.15, "strain_energy_of_the_film_without_its_guests_on_the_structures_mesh_eV": 0.49, "wavenumbers_cm-1": "760 932 1911", "it_and_its_neighbours_Å": "H 0.00 0.00 -2.98; Ir -0.44 -0.62 -4.49; Ir 0.88 1.25 -2.25; Al 0.87 -1.52 -2.15; Al -1.72 0.31 -2.15; H -0.12 -0.17 1.38; H 2.30 -1.98 1.44; H -2.63 1.51 1.44; H 2.30 3.26 1.41"}}}, "barriers": {"rates": "By transition-state theory for one atom, at kT/h over the highest in free energy of the top and the two states, with no tunnelling or count of equivalent paths. Only that atom vibrates, harmonically and as in rev-vdW-DF2, with modes under 50 cm⁻¹ raised to that. At a top it has the two modes across its own motion.", "°C": [200, 300, 400], "from the face to the shallow state": {"route": "PET-MAD's route has 6 saddles, of which DFT tried the highest 4. DFT tried the tops of 3 routes.", "inward": {"barrier_eV": {"rev-vdW-DF2": 1.33, "RPBE": 1.39, "BEEF-vdW": 1.42, "r²SCAN+rVV10": 1.49, "range": "0.16 eV, 11% of their mean size"}, "rev-vdW-DF2_zero_point_change_to_the_top_eV": -0.05, "rev-vdW-DF2_prefactor_at_300_°C_per_s": "7.6e+12", "log10_rate_constant_per_s": {"rev-vdW-DF2": [-0.8, 1.6, 3.3], "RPBE": [-1.4, 1.1, 2.9], "BEEF-vdW": [-1.7, 0.9, 2.7], "r²SCAN+rVV10": [-2.5, 0.2, 2.1], "range": [1.7, 1.4, 1.2]}}, "outward": {"no_single_barrier_or_rate": "On PET-MAD the route passes a minimum 1.3 eV under this state, at a depth of -1.5 Å, from which it has to climb 0.5 eV. If it is that deep, it would hold the atom, and the top's height wouldn't give the time that this way takes.", "top_over_this_state_eV": {"rev-vdW-DF2": 0.1, "RPBE": 0.12, "BEEF-vdW": 0.12, "r²SCAN+rVV10": 0.12, "range": "0.02 eV, 17% of their mean size"}}, "top_in_rev-vdW-DF2": {"depth_Å": 0.42, "height_over_the_clean_face's_outermost_atoms_Å": -0.6, "nearest_neighbours_Å": {"Ir": [1.76, 2.1, 2.11], "Al": [1.91, 1.91]}, "nearest_other_guest_Å": 3.06, "bader_charge_e": -0.37, "largest_move_of_a_film_atom_Å": 0.32, "strain_energy_of_the_film_without_its_guests_on_the_structures_mesh_eV": 0.53, "wavenumbers_cm-1": "1162 1173", "it_and_its_neighbours_Å": "H 0.00 0.00 -0.60; Ir 0.01 0.02 -2.37; Al -1.41 1.00 0.21; Al 1.41 -0.99 0.22; Ir -1.19 -1.67 -0.17; Ir 1.19 1.69 -0.17; H 1.26 -3.42 1.47; H 1.38 1.97 1.42; H -1.32 -1.86 1.44; H -3.62 0.10 1.47"}, "minima_on_its_two_sides_in_rev-vdW-DF2": {"outer": {"is": "with a further guest on another site", "depth_Å": 0.33, "eV_against_the_top_on_the_structures_mesh": -0.1}, "inner": {"is": "shallow", "depth_Å": 0.34, "eV_against_the_top_on_the_structures_mesh": -0.1}}}, "from the shallow state to the deep state": {"route": "PET-MAD's route has 5 saddles, of which DFT tried the highest 4. DFT tried the tops of 3 routes.", "inward": {"barrier_eV": {"rev-vdW-DF2": 0.75, "RPBE": 0.73, "BEEF-vdW": 0.72, "r²SCAN+rVV10": 0.81, "range": "0.09 eV, 12% of their mean size"}, "rev-vdW-DF2_zero_point_change_to_the_top_eV": -0.01, "rev-vdW-DF2_prefactor_at_300_°C_per_s": "1.0e+13", "log10_rate_constant_per_s": {"rev-vdW-DF2": [5.1, 6.5, 7.5], "RPBE": [5.3, 6.7, 7.7], "BEEF-vdW": [5.4, 6.8, 7.8], "r²SCAN+rVV10": [4.4, 6.0, 7.0], "range": [1.0, 0.8, 0.8]}}, "outward": {"barrier_eV": {"rev-vdW-DF2": 0.26, "RPBE": 0.27, "BEEF-vdW": 0.25, "r²SCAN+rVV10": 0.26, "range": "0.02 eV, 8% of their mean size"}, "rev-vdW-DF2_zero_point_change_to_the_top_eV": -0.03, "rev-vdW-DF2_prefactor_at_300_°C_per_s": "9.5e+12", "log10_rate_constant_per_s": {"rev-vdW-DF2": [10.5, 11.0, 11.3], "RPBE": [10.4, 10.9, 11.2], "BEEF-vdW": [10.6, 11.1, 11.4], "r²SCAN+rVV10": [10.5, 11.0, 11.3], "range": [0.2, 0.2, 0.2]}}, "top_in_rev-vdW-DF2": {"depth_Å": 2.04, "height_over_the_clean_face's_outermost_atoms_Å": -2.39, "nearest_neighbours_Å": {"Ir": [1.67, 2.09], "Al": [1.78, 1.78]}, "nearest_other_guest_Å": 3.82, "bader_charge_e": -0.44, "largest_move_of_a_film_atom_Å": 0.18, "strain_energy_of_the_film_without_its_guests_on_the_structures_mesh_eV": 0.48, "wavenumbers_cm-1": "1489 1626", "it_and_its_neighbours_Å": "H 0.00 0.00 -2.39; Ir 0.97 1.36 -2.32; Al -1.71 0.46 -2.21; Al 1.00 -1.46 -2.21; Ir -0.30 -0.43 -4.41; H -2.97 1.00 1.45; H -0.30 -0.43 1.40; H 2.35 3.33 1.42; H 2.36 -1.86 1.44"}, "minima_on_its_two_sides_in_rev-vdW-DF2": {"outer": {"is": "shallow", "depth_Å": 0.37, "eV_against_the_top_on_the_structures_mesh": -0.71}, "inner": {"is": "deep", "depth_Å": 2.67, "eV_against_the_top_on_the_structures_mesh": -0.26}}}}, "run_times": ["rev-vdW-DF2 single points on a crystal at several volumes in VASP (2 atoms): 395 s on 16 vCPUs (AMD EPYC).", "RPBE single points on a crystal at several volumes in VASP (2 atoms): 24 s on 16 vCPUs (AMD EPYC).", "BEEF-vdW single points on a crystal at several volumes in VASP (2 atoms): 438 s on 16 vCPUs (AMD EPYC).", "r²SCAN+rVV10 single points on a crystal at several volumes in VASP (2 atoms): 107 s on 16 vCPUs (AMD EPYC).", "a search with the learned potential PET-MAD, 9 runs (48 to 53 atoms): 13 to 3,562 s each on 16 vCPUs (AMD EPYC, Intel Xeon).", "rev-vdW-DF2 relaxation of a slab in VASP, with the learned potential PET-MAD choosing the steps, 23 runs (48 to 53 atoms): 320 to 822 s each on 16 vCPUs (AMD EPYC, Intel Xeon).", "rev-vdW-DF2 single point on a slab in VASP, with Bader's charges by critic2, 8 runs (48 to 53 atoms): 311 to 434 s each on 16 vCPUs (AMD EPYC).", "RPBE, BEEF-vdW and r²SCAN+rVV10 single points on a slab in VASP, 6 runs (48 to 53 atoms): 1,112 to 1,699 s each on 16 vCPUs (AMD EPYC, Intel Xeon).", "rev-vdW-DF2 test for spin in VASP (48 atoms): 706 s on 16 vCPUs (AMD EPYC).", "rev-vdW-DF2 test for spin, force constants of a guest, and single point without it in VASP, 5 runs (53 atoms): 759 to 1,636 s each on 16 vCPUs (AMD EPYC, Intel Xeon).", "rev-vdW-DF2 search for a saddle in VASP, with the learned potential PET-MAD choosing the steps, 12 runs (53 atoms): 382 to 1,821 s each on 16 vCPUs (AMD EPYC, Intel Xeon).", "rev-vdW-DF2 relaxations from a saddle's two sides in VASP, with the learned potential PET-MAD choosing the steps, 2 runs (53 atoms): 919 to 1,381 s each on 16 vCPUs (AMD EPYC, Intel Xeon).", "rev-vdW-DF2 band between two minima in VASP, with the learned potential PET-MAD choosing the steps, 3 runs (53 atoms): 448 to 3,201 s each on 32 vCPUs (AMD EPYC, Intel Xeon).", "rev-vdW-DF2 relaxation of a molecule, and its single points in four functionals, in VASP (2 atoms): 132 s on 16 vCPUs (AMD EPYC)."]}